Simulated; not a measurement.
{"formula": "Cs2MgU2S6", "space_group": "C2/m", "property": "plasma frequency and Fermi velocity", "method": {"name": "r²SCAN+rVV10", "program": "The DFT code and BoltzTraP2 26.3.1", "known_error": "In our tests on 28 metals, its plasma frequencies missed the measured ones by 13% in the median and were mostly too high, most of all in the magnets Fe and FeSn, at 1.7 and 2.6 times the measured."}, "notes": ["The sums over the Fermi surface are at 300 K, without spin–orbit coupling. The plasma frequency is Drude's, unscreened. All electrons are taken to have one mean free path λ, which isn't calculated. Correlations that make electrons heavier are left out.", "In reality an actinide's 5f bands are much changed by spin–orbit coupling and by correlation, which are left out, so these figures are only a rough guide wherever those bands reach the Fermi level.", "These are the figures of the magnetic order that is given, and can change much with that order.", "The remaining notes are on the crystal's structure and ground state.", "A partly filled 5f shell has several states in r²SCAN, and a calculation can end in one that is up to 0.1 eV per atom above the lowest, with another gap and another ranking of the magnetic orders.", "The ground state's moments on uranium are the spins alone, without the orbital moments that spin–orbit coupling brings. The real moments on uranium, and their order, may be quite different, or they may vanish.", "r²SCAN puts the filled 5f levels of uranium too high and the empty ones too low, which can close a gap, and then makes its magnetic order unreliable.", "r²SCAN+rVV10 can give a metal moments that are too large, or that the real one lacks, and can choose the wrong order."], "caution": "Some of these results are doubtful; see the notes after them.", "structure": {"cell": {"a": 6.86, "b": 11.878, "c": 8.47, "beta": 105.4}, "sites": [["Cs", "4g", 0, 0.1641, 0], ["Mg", "2c", 0, 0, 0.5], ["U", "4h", 0, 0.3341, 0.5], ["S", "4i", 0.2713, 0, 0.3262], ["S", "8j", 0.2243, 0.1673, 0.6774]], "relaxed_in": "r²SCAN+rVV10", "starting_structure": "a calculated one from the Alexandria database"}, "values": {"plasma_frequency_eV": 0.63, "rms_fermi_velocity_1e5_m_per_s": 1.57, "resistivity_times_mean_free_path_1e-16_ohm_m2": 206, "lowest_plasma_frequency_eV": 0.05, "highest_plasma_frequency_eV": 1.08, "resistivity_times_mean_free_path_along_best_axis_1e-16_ohm_m2": 71.4, "resistivity_times_mean_free_path_along_worst_axis_1e-16_ohm_m2": null, "spin_polarisation_of_current_percent": 100}, "ground_state": {"method": "r²SCAN+rVV10", "program": "dft", "energy_above_hull_meV_per_atom": 26, "magnetic_order": "ferromagnetic", "kind_of_order_is_decided_in_this_method": false}, "notes_on_the_results": {"notes": ["The plasma frequency is 1.08 eV along a, 0.18 along b and 0.05 normal to the ab plane, with a root mean square of 0.63.", "The resistivity times λ is 71.4 × 10⁻¹⁶ Ω m² along a, 2100 along b and 20000 normal to the ab plane, with a harmonic mean of 206. A product of over 999 isn't given as a value, since it is only rough, and the k-mesh's noise can make it far too low.", "The mean plasma frequency is 0.63 eV for the majority spin and 0.00 eV for the minority spin, which add in squares. In these sums the two spins have 0.19 and 0.00 states per eV and atom. With one relaxation time, the current's spin polarisation is 100%, in favour of the majority spin.", "These figures aren't quite converged: between the two densest k-meshes that were used, the lowest, the middle and the highest plasma frequency differ by 0.01, 0.00 and 0.04 eV, and their root mean square by 4%.", "A plasma frequency under 0.2 eV may be mostly the k-mesh's noise.", "A check of the slopes at some points suggests that the interpolation makes the plasma frequency about 3% too low.", "Its free electrons move almost only along one direction. Such a metal often opens a gap by a Peierls distortion, which needs a larger cell or less symmetry than the relaxation allows.", "In this method it has few carriers, whose number rests on a slight overlap of the bands, so these figures are only rough.", "The remaining notes are on the crystal's structure and ground state.", "The magnetic order is undecided, since the lowest states are too close to rank with confidence.", "The ground state's bands, in r²SCAN+rVV10, touch or overlap only slightly, and that functional can close a real gap."]}, "run_times": {"this_property": ["r²SCAN+rVV10 single point with band energies, 28 runs (11 atoms, 384 k-points, spin-polarised): from 34 s (bands at 72 k-points) to 2.0 min (bands at 759 k-points) on 16 vCPUs, summing to 31 min.", "BoltzTraP2, band interpolation and Boltzmann transport, 4 runs (11 atoms, 4 bands): from 2 s (72 irreducible k-points) to 8 s (1,340 irreducible k-points) on 4 vCPUs (Intel Xeon), summing to 15 s.", "BoltzTraP2, band interpolation and Boltzmann transport, 2 runs (11 atoms, 4 bands): 48 s (3,794 irreducible k-points) and 6.1 min (10,814 irreducible k-points) on 32 vCPUs.", "Together these used 12 vCPU-hours."]}}